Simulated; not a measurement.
{"formula": "SrGa2As2", "space_group": "R-3m", "property": "relaxed structure and formation energy", "method": {"name": "r²SCAN+rVV10", "program": "dft"}, "notes": ["A learned potential took the relaxation's first steps, and DFT finished it. No distortion of lower symmetry was looked for, except any that an order of spins or orbitals brings, so the crystal may be unstable against one.", "The hull is built from a list of measured and predicted phases of these elements, in the same method. Most of those were relaxed by a learned potential and then loosely by DFT, which in a few left the potential's cell as it was."], "caution": "Some of these results are doubtful; see the notes after them.", "values": {"formation_energy_eV_per_atom": -0.778, "energy_above_hull_meV_per_atom": 12, "cohesive_energy_eV_per_atom": 3.6, "band_gap_eV": 0.0, "states_at_fermi_level_per_eV_per_atom": 0.001, "unenhanced_sommerfeld_coefficient_mJ_per_K2_per_mol_of_atoms": 0.003, "density_g_per_cm3": 5.19, "volume_Å3_per_atom": 24.1, "magnetic_order": "none", "dimensions_of_bonding": 3, "is_polar": false, "nearest_neighbours_Å": {"Ga–Ga": 2.42, "Ga–As": 2.53, "Sr–As": 3.12}, "neighbours": {"Sr": "6 As at 3.12 Å [SrAs₆ octahedron, angles 81 to 99°]", "Ga": "1 Ga at 2.42 Å and 3 As at 2.53 Å [GaAs₃, with angles of 106°]", "As": "3 Ga at 2.53 Å and 3 Sr at 3.12 Å"}, "shortest_distances_of_other_pairs_Å": {"Sr–Ga": 3.84}, "lowest_mixture_of_other_formulas": [{"formula": "Sr3Ga2As4", "space_group": "C2/c", "share_of_atoms": 0.514, "formation_energy_eV_per_atom": -1.06, "structure_is_from": "the Materials Project"}, {"formula": "GaAs", "space_group": "F-43m", "share_of_atoms": 0.343, "formation_energy_eV_per_atom": -0.441, "structure_is_from": "the Materials Project"}, {"formula": "SrGa4", "space_group": "I4/mmm", "share_of_atoms": 0.143, "formation_energy_eV_per_atom": -0.492, "structure_is_from": "the Materials Project"}], "energy_above_that_mixture_meV_per_atom": -11}, "measured": ["Measured on SrGa2As2 (monoclinic, P2/m): density 5.175 g/cm³ (200 K, X-ray density)."], "structure": {"cell": {"a": 4.044, "c": 25.533}, "sites": [["Sr", "3a", 0, 0, 0], ["Ga", "6c", 0, 0, 0.4525], ["As", "6c", 0, 0, 0.2525]], "relaxed_in": "r²SCAN+rVV10", "before_relaxation": {"source": "a calculated one from the Alexandria database", "space_group": "R-3m", "cell": {"a": 4.11, "c": 25.889}, "sites": [["Sr", "3a", 0, 0, 0], ["Ga", "6c", 0, 0, 0.4523], ["As", "6c", 0, 0, 0.2529]]}}, "notes_on_the_results": {"notes": ["The states at the Fermi level are averaged over about 0.1 eV. The mesh of k-points doesn't resolve so few, so they and the Sommerfeld coefficient are only rough.", "Through its 6 As, Sr shares edges with 6 Sr and 6 Ga, and corners with 6 Ga. Through its 3 As, Ga shares edges with 3 Sr, and corners with 3 Sr and 6 Ga (Ga–As–Ga 106°).", "The formation energy is relative to fcc Sr (ferromagnetic in r²SCAN+rVV10, unlike the real metal; the moments lower that metal by about 8 meV per Sr atom), α-Ga and grey As.", "The crystal lies 12 meV per atom above another structure of this formula, one from the Materials Project in space group P2/m. That structure has a formation energy of −0.790 eV per atom and 24.0 Å³ per atom, and is listed with 20 atoms in its primitive cell. On its own mesh of k-points, that structure's gap is 0.9 eV in r²SCAN+rVV10 (a full calculation, which looks between those k-points, may find it up to 1 eV narrower, or closed). The Materials Project or the COD lists a sample in that space group.", "The relaxed crystal is itself among the listed phases, one built by analogy with a form of CaGa₂As₂.", "No moments survive from a start with parallel spins.", "Any gap is under 0.05 eV, as the valence and conduction bands touch or nearly do. They are at most 0.03 eV apart.", "Its bands, in r²SCAN+rVV10, touch or overlap only slightly, and that functional can close a real gap."], "on_the_method": {"known_error": "On compounds with a large volume per atom in our tests, it missed measured formation enthalpies by 0.06 eV per atom and volumes by 1.7% on average. Its competing phases and elements may have used any of our builds. Put on one zero, their energies agreed within 0.13 meV per atom in nine of ten, but about one magnetic run in fifty ended in another state."}}, "run_times": {"relaxation_and_ground_state": ["The learned potential PET-MAD, first guess at the structure, which DFT may not use (5 atoms): 16 s on 4 vCPUs (AMD EPYC).", "r²SCAN+rVV10 single point, 3 runs (5 atoms): from 6 s (100 k-points, spin-polarised) to 10 s (800 k-points) on 4 vCPUs (AMD EPYC), summing to 23 s.", "r²SCAN+rVV10 relaxation (5 atoms, 100 k-points, 6 steps): 9 s on 4 vCPUs (AMD EPYC).", "r²SCAN+rVV10 single point with band energies, 2 runs (5 atoms, 400 k-points): 9 s (bands at 213 k-points) and 11 s (bands at 610 k-points) on 16 vCPUs (AMD EPYC).", "r²SCAN+rVV10 single point with band energies (5 atoms, 400 k-points, bands at 3 k-points): 7 s on 4 vCPUs (AMD EPYC).", "Together these used 9.0 vCPU-minutes."]}}